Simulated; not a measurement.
{"formula": "Sc2MoFe3", "space_group": "P6_3/mmc", "property": "optical response and colour of a metal", "method": {"name": "r²SCAN", "program": "dft", "known_error": "In our tests on 21 metals, its reflectance near 633 nm missed the measured one by 4 percentage points in the median, but by 19 to 28 in copper, TiN and AuAl₂, and in an earlier test by 38 in VN."}, "notes": ["The spectrum is that of independent particles, without local fields or spin–orbit coupling. The free electrons' damping isn't calculated, but taken as 0.1 eV. The transitions between bands are smeared by 0.1 eV, and their lifetimes, which would smooth peaks and dips, are left out.", "A reflectance is a flat surface's at normal incidence, and the colour is that of its mirror reflection in daylight. They and ε are means over polarisations. The film is free-standing and has that mean ε, and the sunlight is AM1.5G. The sphere is far smaller than the wavelength, and a value for a range is a mean over photon energy. The dip is the lowest clear local minimum from 390 to 750 nm, and its place is only rough.", "These are the figures of the magnetic order that is given, and can change much with that order. The plasma energy and colour can be far off if the moments are false.", "The lowest plasmon is taken as the first energy at which ε₁ rises through zero with an ε₂ under 2, or under 5 if that zero is sharp. The strongest peak of energy loss can lie far higher. Over 8 eV ε₁ often grazes zero, so the plasmon can be many eV wide, and another zero could have counted. Its energy hasn't been tested against measurement.", "The remaining notes are on the crystal's structure and ground state.", "r²SCAN puts the magnetic metals Cr, Fe and Co too low in energy beside many of their compounds, so one that has been made can seem unstable, most of all where that element is among its competing phases.", "r²SCAN can give a metal moments that are too large, or that the real one lacks, and can choose the wrong order."], "structure": {"cell": {"a": 5.11, "c": 8.162}, "sites": [["Sc", "4f", "1/3", "2/3", 0.0615], ["Mo", "2a", 0, 0, 0], ["Fe", "6h", 0.8279, 0.6558, 0.25]], "relaxed_in": "r²SCAN", "starting_structure": "a calculated one from the Alexandria database"}, "values": {"unscreened_plasma_energy_of_free_electrons_eV": 2.68, "least_unscreened_plasma_energy_over_polarisations_eV": 2.15, "polarisation_of_plasmon_and_onset": "across c", "lowest_plasmon_eV": 9.58, "interband_onset_eV": null, "reflectance_percent": {"450 nm": 52, "550 nm": 54, "633 nm": 56, "650 nm": 57}, "permittivity_at_633_nm": {"ε1": -2.3, "ε2": 20}, "dip_in_reflectance": {"wavelength_nm": 460, "reflectance_percent": 51}, "interband_ε2": {"0.5 eV": 85, "0.75 eV": 54, "1 eV": 41, "1.25 eV": 39, "1.5 eV": 31, "2 eV": 20, "3 eV": 18, "5 eV": 8.1}, "plasmonic_quality_−ε1/ε2_at_633_nm": 0.11, "colour_CIELAB": {"L*": 78, "a*": 0, "b*": 2, "C*": 2}, "sunlight_absorbed_by_an_opaque_piece_percent": 40, "daylight_through_a_10_nm_film_percent": 22, "width_of_hyperbolic_range_eV": 0.0, "absorption_of_a_small_sphere_in_water_um2_per_um3": {"400 to 700 nm": 13, "700 to 1350 nm": 4.4}, "mean_interband_ε2_from_800_to_2500_nm": 45}, "ground_state": {"method": "r²SCAN", "program": "dft", "energy_above_hull_meV_per_atom": 78, "magnetic_order": "antiferromagnetic"}, "notes_on_the_results": {"notes": ["The free electrons' plasma energy is 2.68 eV (2.9 across c and 2.2 along c). The plasmon is given for light polarised across c, where the crystal conducts best. That polarisation's ε₁ first rises through zero at 1.95 eV, but with an ε₂ of 18 that is too damped to count as a plasmon. The lowest zero that is sharp, or has little loss, is the plasmon at 9.58 eV.", "For light polarised across c, the ε₂ of the transitions between bands is already over 1 at 0.3 eV, the lowest energy that is looked at, so no onset is given. A clear window, in which it stays under 1 just above the plasmon, is looked for only where the plasmon lies under 5 eV.", "At 633 nm, by axis, ε is 0.22 + 18i across c and −7.2 + 23i along c. Depending on the polarisation, it reflects 52% across c and 62% along c, a contrast of 10 points.", "The absorption of a small sphere of it in water has no strong, clear peak between 0.5 and 5 eV, but rises to 66 μm² per μm³ by 5 eV. The sphere's plasmon needs ε₁ near −3.5 and a small ε₂.", "From 0.56 eV to 1.59 eV, ε₁ is negative for one polarisation and positive for another, and that is the widest of several such stretches. But to count as hyperbolic it has to be larger in size than ε₂ in both, and no such range is 0.05 eV wide. Within that stretch it comes nearest at 0.92 eV, where ε is −26 + 43i across c and 44 + 40i along c."]}, "run_times": {"this_property": ["r²SCAN single point with independent-particle optics (12 atoms, 600 k-points, 202 bands, k·p interpolation between the k-points, spin-polarised): 1.9 min on 16 vCPUs (AMD EPYC)."]}}